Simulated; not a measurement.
{"formula": "Ag2InAl2", "space_group": "P4/mbm", "property": "optical response and colour of a metal", "method": {"name": "r²SCAN", "program": "dft", "known_error": "In our tests on 21 metals, its reflectance near 633 nm missed the measured one by 4 percentage points in the median, but by 19 to 28 in copper, TiN and AuAl₂, and in an earlier test by 38 in VN."}, "notes": ["The spectrum is that of independent particles, without local fields or spin–orbit coupling. The free electrons' damping isn't calculated, but taken as 0.1 eV. The transitions between bands are smeared by 0.1 eV, and their lifetimes, which would smooth peaks and dips, are left out.", "A reflectance is a flat surface's at normal incidence, and the colour is that of its mirror reflection in daylight. They and ε are means over polarisations. The film is free-standing and has that mean ε, and the sunlight is AM1.5G. The sphere is far smaller than the wavelength, and a value for a range is a mean over photon energy.", "r²SCAN puts the filled d bands of Ag too high, so any transitions from them begin too low, in a true metal by some tenths of an eV.", "The lowest plasmon is taken as the first energy at which ε₁ rises through zero with an ε₂ under 2, or under 5 if that zero is sharp. The strongest peak of energy loss can lie far higher. Over 8 eV ε₁ often grazes zero, so the plasmon can be many eV wide, and another zero could have counted. Its energy hasn't been tested against measurement."], "structure": {"cell": {"a": 8.223, "c": 2.796}, "sites": [["Ag", "4g", 0.1737, 0.6737, 0], ["In", "2b", 0, 0, 0.5], ["Al", "4h", 0.3783, 0.8783, 0.5]], "relaxed_in": "r²SCAN", "starting_structure": "a calculated one from the Alexandria database"}, "values": {"unscreened_plasma_energy_of_free_electrons_eV": 6.6, "polarisation_of_plasmon_and_onset": "none, as they are those of the mean ε", "lowest_plasmon_eV": 12.42, "interband_onset_eV": null, "reflectance_percent": {"450 nm": 80, "550 nm": 79, "633 nm": 77, "650 nm": 77}, "permittivity_at_633_nm": {"ε1": -26, "ε2": 30}, "interband_ε2": {"0.5 eV": 63, "0.75 eV": 60, "1 eV": 67, "1.25 eV": 59, "1.5 eV": 48, "2 eV": 29, "3 eV": 8.7, "5 eV": 2.5}, "plasmonic_quality_−ε1/ε2_at_633_nm": 0.87, "colour_CIELAB": {"L*": 91, "a*": 0, "b*": -1, "C*": 1}, "sunlight_absorbed_by_an_opaque_piece_percent": 22, "daylight_through_a_10_nm_film_percent": 13, "width_of_hyperbolic_range_eV": 0.0, "absorption_of_a_small_sphere_in_water_um2_per_um3": {"400 to 700 nm": 7.8, "700 to 1350 nm": 2.2}, "mean_interband_ε2_from_800_to_2500_nm": 60}, "ground_state": {"method": "r²SCAN", "program": "dft", "energy_above_hull_meV_per_atom": 112, "magnetic_order": "none"}, "notes_on_the_results": {"notes": ["The free electrons' plasma energy is 6.60 eV (6.6 across c and 6.7 along c). With the transitions between bands, the lowest plasmon lies at 12.42 eV, where the mean ε₁ rises through zero and ε₂, with the free electrons' part, is 0.81.", "Up to 8 eV, the mean ε₂ of the transitions between bands has a local peak of 70 at 0.9 eV. It is already over 1 at 0.3 eV, the lowest energy that is looked at, so no onset is given. A clear window, in which it stays under 1 just above the plasmon, is looked for only where the plasmon lies under 5 eV.", "At 633 nm, depending on the polarisation, it reflects 78% across c and 75% along c, a contrast of 3 points.", "The absorption of a small sphere of it in water has no strong, clear peak between 0.5 and 5 eV, but rises to 195 μm² per μm³ by 5 eV. The sphere's plasmon needs ε₁ near −3.5 and a small ε₂."]}, "run_times": {"this_property": ["r²SCAN single point with independent-particle optics (10 atoms, 324 k-points, 116 bands, k·p interpolation between the k-points): 1.9 min on 4 vCPUs (Intel Xeon)."]}}